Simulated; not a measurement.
{"title": "Diffusion of Ti through IrAl, by Al vacancies", "series": ["Guests in IrAl, on the Al site", "Ti in intermetallic compounds, on a host atom's site"], "method": "Plane-wave PAW DFT in our DFT code, in a neutral periodic cell of the ideal crystal, of fixed size, at 0 K, with no zero-point energy or spin–orbit coupling. The learned potential PET-OMat-S 1.0 proposed starting structures, and gives none of the values. r²SCAN relaxed them with quicker settings: a 2×2×2 k-mesh, a smearing of 0.2 eV, coarser grids, larger cores for a host's late metals, and plane waves that fade out around 390 eV. r²SCAN's energies are single points at those structures, on a 5×5×5 mesh (interpolated from a coarser one) with that cutoff at 570 eV and a search for lower electronic and magnetic states, and are extrapolated from a smearing of 0.1 eV to none. PBEsol, RPBE and optB86b-vdW gave single points on the coarse mesh, with spin only where r²SCAN has moments and with those structures stretched to each one's own lattice, and take r²SCAN's correction for the mesh.", "search": "The potential found 9 forms and tried 65 paths between them. r²SCAN then made 10 relaxations, screened the saddles that could matter by single points, and made 3 climbing-image elastic bands, from bent starts. No saddle's vibrations were calculated. The search allows one vacancy, within 5.4 Å of the guest, and at most one host atom on a wrong site, so it leaves out clusters of vacancies. This is diffusion through the perfect lattice, while in a real film grain boundaries are often much faster.", "definitions": "The migration barrier is the highest saddle of the lowest path found on which the guest can travel without end, over the defect's lowest form. The pair has to travel as a whole, so the vacancy must also get round the guest, or leave it and come back. A binding energy is positive where the two attract. The activation energies are the highest saddle over the lone guest on its site, with and without the cost of making the vacancy, and hold at low temperature while few guests are paired. But where a vacancy costs less than the binding energy, most guests on these sites are paired in equilibrium, so the one with equilibrium vacancies counts from the pair, and equals the migration barrier. Clusters aren't allowed for. A guest that prefers another sort of site has to pay that difference too. A removed host atom joins its own pure element (face-centred cubic Ir; face-centred cubic Al), so energies for different sites aren't for one equilibrium. A relaxation volume is by how much the defect would swell a free crystal, and directions are on the conventional cell's three axes.", "known_errors": "Against measurements, the main method's activation energies with equilibrium vacancies, taken at a pure element's chemical potential or midway between the two and not at these records' narrower limits, were 51% off on average (2.25 eV, and at worst 101% too high, for Mo in MoSi₂) for 10 cases in TiC, ZrC, NbC, NiAl, MoSi₂, TiSi₂, CoSi₂ and TiN, and 9 were too high. That misses our mark for the values. The other functionals erred alike. The cell's size and the search's limits explain a part. The rest, which wasn't tested, is probably that real samples are off stoichiometry, and diffuse by clusters of defects or along boundaries. So diffusion in a real film may be many decades faster. The barrier wasn't checked apart from the other terms. In tests, a final mesh 1.6 times as dense moved 9 barriers by 0.01 eV on average (0.4% of their size, and 0.03 eV at most), and 21 vacancies' formation energies by 0.03 eV on average (1.4% of their size, and 0.13 eV at most). Cells of twice the size moved 14 barriers by 0.09 eV on average (3.0% of their size, and 0.39 eV at most), and 12 vacancies' formation energies by 0.07 eV on average (2.3% of their size, and 0.29 eV at most). VASP in our DFT code's place moved 7 barriers by 0.01 eV on average (0.3% of their size, and 0.02 eV at most), and 4 vacancies' formation energies by 0.01 eV on average (0.3% of their size, and 0.02 eV at most). The search can miss a lower path or form. Of 53 routes that a test searched again, twice as hard and with other potentials, 4 ended with a saddle or a resting form over 0.1 eV lower, and 2 with one that much higher, by up to 23% of the barrier. Binding energies are less sure in proportion. The denser mesh moved 7 of them by 0.03 eV on average (9% of their size, and 0.06 eV at most), and the larger cells moved 10 by 0.04 eV (10%, and 0.14 eV at most).", "host": {"name": "IrAl", "structure": "CsCl type", "space_group": "Pm-3m (221)", "r²SCAN lattice constants, Å": [2.994, 2.994, 2.994], "r²SCAN bulk modulus, GPa": 250, "supercell": "108 sites, at least 12.7 Å from their images", "formation energy, eV per atom": {"r²SCAN": -1.04, "PBEsol": -0.93, "RPBE": -0.92, "optB86b-vdW": -0.93}, "r²SCAN mean Bader charges, e": {"Ir": -2.33, "Al": 2.33}}, "values": {"migration barrier, eV": {"r²SCAN": 3.58, "PBEsol": 3.47, "RPBE": 3.16, "optB86b-vdW": 3.32}, "vacancy's formation energy, eV": {"against pure Al": {"r²SCAN": 1.37, "PBEsol": 1.52, "RPBE": 1.24, "optB86b-vdW": 1.32}}, "binding energy of the lowest pair, eV": {"r²SCAN": 0.15, "PBEsol": 0.09, "RPBE": 0.06, "optB86b-vdW": 0.06}, "activation energy at a fixed concentration of vacancies, eV": {"r²SCAN": 3.43, "PBEsol": 3.38, "RPBE": 3.1, "optB86b-vdW": 3.26}, "r²SCAN binding energy of a pair 5.19 Å apart, eV": 0.15, "the path's highest hop that moves the guest": {"in which": "the guest moves 2.86 Å", "its top over the lowest pair, eV": {"r²SCAN": 3.58, "PBEsol": 3.47, "RPBE": 3.16, "optB86b-vdW": 3.32}}, "directions": "That barrier is for travel in all three dimensions.", "agreement": "r²SCAN, PBEsol, RPBE and optB86b-vdW put the migration barrier from 3.16 to 3.58 eV, a spread of 12% of r²SCAN's value."}, "rates": {"about": "Each is log₁₀ of a rate in s⁻¹, as ν exp(−E/kT) with that functional's energy. ν is 6.6 THz, the frequency in a sine-shaped well of the limiting hop's r²SCAN height, length and mass. That leaves out the entropy and the number of equivalent hops, which can add two or more decades, and an error of 0.1 eV is 0.75 decades at 400 °C.", "one pair's passages over the highest saddle": {"100 °C": {"r²SCAN": -35.5, "PBEsol": -34.1, "RPBE": -29.9, "optB86b-vdW": -32.0}, "400 °C": {"r²SCAN": -14.0, "PBEsol": -13.2, "RPBE": -10.9, "optB86b-vdW": -12.0}, "800 °C": {"r²SCAN": -4.0, "PBEsol": -3.5, "RPBE": -2.0, "optB86b-vdW": -2.8}}}, "the lowest form, in r²SCAN": {"form": "The guest is on a site of Al, 0.04 Å from its centre. Empty site: Al (5.1 Å from the guest).", "guest's nearest atoms' distances, Å": {"Ir": [2.58, 2.6, 2.6, 2.6, 2.62, 2.62, 2.62, 2.64], "Al": [2.99, 2.99, 2.99, 3.02, 3.02, 3.02]}, "guest's Bader charge, e": 1.62, "guest's Bader volume, Å³": 8.1, "guest's moment, μB": 0.0, "relaxation volume, Å³": -4.0, "atoms around the guest (x y z from it, Å)": "Ir -1.49 1.49 1.49; Ir -1.49 1.49 -1.53; Ir 1.53 1.49 1.49; Ir -1.49 -1.53 1.49; Ir -1.49 -1.52 -1.52; Ir 1.53 1.49 -1.52; Ir 1.52 -1.52 1.49; Ir 1.52 -1.53 -1.53; Al 0.01 -0.01 2.99; Al 0.01 2.99 -0.01; Al -2.99 -0.01 -0.01; Al 0.02 -0.02 -3.02; Al 3.02 -0.02 -0.02; Al 0.02 -3.02 -0.02"}, "the highest saddle, in r²SCAN": {"on a hop in which": "the guest moves 2.86 Å", "guest's nearest atoms' distances, Å": {"Ir": [2.31, 2.31, 2.43, 2.43]}, "guest's Bader charge, e": 1.54, "guest's Bader volume, Å³": 9.5, "guest's moment, μB": 0.0, "relaxation volume, Å³": 3.5, "atoms around the guest (x y z from it, Å)": "Ir 0.00 1.81 -1.44; Ir 0.00 -1.81 -1.44; Ir 0.00 -1.64 1.79; Ir 0.00 1.64 1.80; Al -1.42 0.00 -2.71; Al 1.42 0.00 -2.71; Al 1.50 3.01 0.20; Al -1.50 3.01 0.20; Al -1.50 -3.02 0.20; Al 1.50 -3.02 0.20; Al -1.48 0.00 3.13; Al 1.48 0.00 3.13"}, "path": {"about": "Energies here are r²SCAN's with the quicker settings, over form A, which is the lowest with the final ones. These hops can be repeated without end, and each round advances the guest by 2.12 Å along [1 0 1] on average.", "forms": {"A": {"energy, eV": 0.0, "form": "The guest is on a site of Al, 0.04 Å from its centre. Empty site: Al (5.1 Å from the guest)."}, "B": {"energy, eV": 0.02, "form": "The guest is on a site of Al, 0.03 Å from its centre. Empty site: Al (4.2 Å from the guest)."}, "C": {"energy, eV": 0.05, "form": "The guest is on a site of Al, 0.07 Å from its centre. Empty site: Al (2.9 Å from the guest)."}}, "hops": [{"from": "A", "to": "B", "in which": "an atom of Al moves 2.87 Å", "top, eV": 2.55}, {"from": "B", "to": "C", "in which": "an atom of Al moves 2.87 Å", "top, eV": 2.4}, {"from": "C", "to": "C", "in which": "the guest moves 2.86 Å", "top, eV": 3.54}, {"from": "C", "to": "B", "in which": "an atom of Al moves 2.87 Å", "top, eV": 2.4}, {"from": "B", "to": "A", "in which": "an atom of Al moves 2.87 Å", "top, eV": 2.55}]}, "notes_on_the_results": {"doubts": ["In r²SCAN this ideal crystal would gain by forming vacancies at any chemical potentials, so a real one probably differs from it, and nothing is given for an equilibrium."]}, "run_times": ["r²SCAN relaxation of the perfect supercell, in our DFT code (108 atoms): 48 s on 16 vCPUs (AMD EPYC).", "r²SCAN single points at the full cutoff, on the fine mesh with a search for lower electronic states, and on the coarse mesh, in our DFT code, 6 runs (107 to 108 atoms): 36 to 42 s each on one H100.", "single points in PBEsol, RPBE, optB86b-vdW, in our DFT code, 4 runs (107 to 108 atoms): 11 to 24 s each on one H100.", "relaxations of a reference crystal or molecule in each functional, in our DFT code, 8 runs (1 to 2 atoms): 6 to 19 s each on 8 vCPUs (AMD EPYC).", "a search for forms and paths with the learned potential PET-OMat-S 1.0, which only proposes structures (107 atoms): 528 s on 8 vCPUs (AMD EPYC).", "a stretch of the search for the lowest path, which is many r²SCAN relaxations and elastic bands, in our DFT code (107 atoms): 77 s on one H100.", "a search for single sites' forms with the learned potential PET-OMat-S 1.0, which only proposes structures, 2 runs (107 to 108 atoms): 47 to 178 s each on 4 vCPUs (AMD EPYC, Intel Xeon).", "r²SCAN relaxations of one site, in our DFT code, 2 runs (107 to 108 atoms): 69 to 117 s each on 8 vCPUs (AMD EPYC, AMD EPYC 9755)."]}